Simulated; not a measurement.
{"formula": "Sb2Se3", "space_group": "Pnma", "property": "a dopant's or impurity's charge states, levels and formation energy", "of": {"defect": "Si on Sb's site", "site": ["Sb", "4c", 0.3552, 0.25, 0.9615]}, "series": ["Guests on Sb's site in Sb2Se3 (Pnma)", "Si on Sb's site in different crystals"], "results": {"r²SCAN+rVV10": {"method": {"name": "r²SCAN+rVV10 supercell at one k-point, searched from several starting structures in PBEsol, corrected for its size, and set against HSE06's band edges, with the energies of the states that are stable or nearly so from a larger supercell of 120 atoms at four k-points", "program": "VASP 6.6.1 for the supercells and the alignment of the band edges, and our DFT code for the host's permittivities, gap in HSE06 and competing phases, with our own scripts for the search, the relaxations and the size correction", "known_error": "As it's run here, 23 levels of single acceptors were 0.20 eV from measured ones on average, or 48% of their mean depth, and mostly too deep. It gave no value for 1 more, which may be the harder ones. The tests of the method as it's run here weren't blind: the calculation, and our rules for which values count, were refined after results on those cases had been seen, though nothing was fitted to them. With earlier builds and no larger supercell, a blind test missed our pass mark on 15 acceptors, whose depths were 0.20 eV from measured ones on average (75% of the mean depth), and mostly too large. Formation energies were checked only for 8 interstitial 3d metals in Si, and were 0.43 eV (16%) from measured ones on average, and mostly too low.", "formation_energies": "They are VASP's, all lowered by 0.03 eV, which is our DFT code's difference from it on single points at a charge of +1, each with its own elements. That is because VASP's PAW files here are lighter."}, "values": {"host_band_gap_in_HSE06_eV": 1.41, "stable_charges": [1, -1], "transition_levels": [{"charges": "+1/-1", "above_valence_band_eV": 0.98, "below_conduction_band_eV": 0.43}], "formation_energy_with_fermi_level_at_valence_band_top_eV": {"+1": 0.2, "0": 1.34, "-1": 2.17}, "formation_energy_with_fermi_level_in_mid_gap_eV": 0.9, "growth_for_these_energies": {"favours_the_defect": "most", "chemical_potentials_from_elements_at_0_K_eV": {"Si": -0.54, "Sb": 0.0}, "in_equilibrium_with": ["elemental Sb", "solid SiSe₂ (structure by analogy)"]}}, "bader_charges": {"method": "Bader's partition of r²SCAN+rVV10's density in our DFT code, on VASP's structures and spins, in units of e. They are usually much smaller than formal charges.", "by_the_cell's_charge": {"+1": {"guest": 2.11, "atom_that_it_replaces": 1.0, "nearest_neighbours": [{"element": "Se", "count": 4, "mean_charge": -0.86, "in_the_perfect_crystal": -0.67}]}, "−1": {"guest": 0.89, "atom_that_it_replaces": 1.0, "nearest_neighbours": [{"element": "Se", "count": 3, "mean_charge": -0.74, "in_the_perfect_crystal": -0.66}]}}}, "second_code": {"method": "Our DFT code repeated the stable states in r²SCAN+rVV10 as single points on VASP's structures and spins, with its own PAW files and its own energies of the elements. It then searched each for a lower electronic state, with the spin free and the atoms held. The structures, the band edges, any change in a larger supercell and any hydrogen-like estimate are taken from the first calculation, so those aren't checked.", "levels_above_valence_band": {"(+1/−1)": {"VASP_eV": 0.98, "dft_eV": 0.99, "difference_as_percent_of_the_gap": 0.7}}, "formation_energy_from_the_elements_in_mid_gap": {"VASP_eV": 0.39, "dft_eV": 0.36, "difference_as_percent": -6.5}, "search_by_charge": {"+1": "It found no state more than 0.05 eV lower.", "−1": "It found no state more than 0.05 eV lower."}}}, "HSE06": {"method": {"name": "HSE06 supercell at one k-point, with the atoms relaxed from where r²SCAN+rVV10 left them after a search in PBEsol, and corrected for its size, with r²SCAN+rVV10's changes of energy in a larger supercell of 120 atoms at four k-points", "program": "Our DFT code, after the semilocal runs in VASP 6.6.1, with our own scripts for the search, the relaxations and the size correction", "known_error": "As it's run here, 22 levels of single acceptors were 0.12 eV from measured ones on average, or 29% of their mean depth. It gave no value for 2 more, which may be the harder ones. The tests of the method as it's run here weren't blind: the calculation, and our rules for which values count, were refined after results on those cases had been seen, though nothing was fitted to them."}, "values": {"host_band_gap_eV": 1.44, "stable_charges": [1, -1], "transition_levels": [{"charges": "+1/-1", "above_valence_band_eV": 1.06, "below_conduction_band_eV": 0.39}]}}, "DD-RSH-CAM": {"method": {"name": "DD-RSH-CAM supercell at one k-point, with the atoms relaxed from where r²SCAN+rVV10 left them after a search in PBEsol, and corrected for its size, with r²SCAN+rVV10's changes of energy in a larger supercell of 120 atoms at four k-points", "program": "Our DFT code, after the semilocal runs in VASP 6.6.1, with our own scripts for the search, the relaxations and the size correction", "known_error": "As it's run here, 20 levels of single acceptors were 0.53 eV from measured ones on average, or 122% of their mean depth, and mostly too deep. We count that as a miss. It gave no value for 4 more, which may be the harder ones. The tests of the method as it's run here weren't blind: the calculation, and our rules for which values count, were refined after results on those cases had been seen, though nothing was fitted to them."}, "values": {"host_band_gap_eV": 1.37, "stable_charges": [1, -1], "transition_levels": [{"charges": "+1/-1", "above_valence_band_eV": 0.99, "below_conduction_band_eV": 0.38}]}}}, "formation_energy_from_the_elements_in_mid_gap": {"about": "The guest comes from its element at 0 K, and any atom that it replaces returns to its own, so no compound limits their chemical potentials. The Fermi level is in the middle of HSE06's gap, and each method has its own lowest charge there. The elements have r²SCAN's structures and magnetic orders in each method, but for weak moments and moves worth under 0.05 eV, and any change that r²SCAN found in a larger supercell is added in each. Unless it's noted otherwise, the r²SCAN and rev-vdW-DF2 values are VASP's, shifted by our DFT code's difference from it on single points in r²SCAN. The HSE06 value comes from the same code and supercells as its levels, with no dispersion forces. The rev-vdW-DF2 value comes from single points in VASP on r²SCAN's structures and spins, at each charge within 0.5 eV of the lowest in r²SCAN. HSE06's and rev-vdW-DF2's formation energies haven't been checked against measurements.", "r²SCAN+rVV10": {"program": "VASP, shifted towards our DFT code", "charge": 1, "energy_eV": 0.36}, "HSE06": {"program": "our DFT code", "charge": 1, "energy_eV": 0.17, "by_charge_with_fermi_level_at_valence_band_top_eV": {"+1": -0.55, "−1": 1.56}}, "rev-vdW-DF2": {"program": "VASP, shifted towards our DFT code", "charge": 1, "energy_eV": 0.47}, "agreement": {"on_the_sign": "they agree", "spread_eV": 0.3, "spread_as_percent_of_the_mean_size": 90}}, "explaining_quantities": {"about": "These are for the first supercell, and the charges that came out stable, except those whose energy is only an estimate. Each functional relaxes from the last one's structure, and stops once it's predicted to gain under 8 meV more (16 in r²SCAN, after its first step), so distances may be a few hundredths of an Å off its own minimum, or still the last one's. One k-point can split bonds that should be equal, by as much as 6% for a soft centre in a narrow gap, and so a splitting of that size doesn't show a real distortion. A guest's move off its site may be false too. Orbitals are Kohn–Sham ones at the supercell's one k-point, which misses the band edges, and count from that functional's own valence-band top with no correction for the cell's charge, so they aren't transition levels. The nearest atoms needn't all be bonded.", "host_band_edges_on_r²SCAN+rVV10's_structure_with_the_mean_potentials_aligned": {"r²SCAN+rVV10": {"valence_band_top_eV": 0.0, "conduction_band_bottom_eV": 1.09}, "HSE06": {"valence_band_top_eV": -0.21, "conduction_band_bottom_eV": 1.21}}, "host_static_permittivity_in_r²SCAN_principal_values": [12.8, 101.4, 108.6], "r²SCAN+rVV10": {"moments_and_shares": "within VASP's atomic spheres", "nearest_atoms_of_the_replaced_atom_Å": {"Se": [2.6, 2.8, 2.81, 2.99, 3.01]}, "by_charge": {"+1": {"nearest_atoms_Å": {"Se": [2.26, 2.32, 2.32, 2.35], "Sb": [3.52]}, "guest_off_its_site_Å": 0.99, "largest_move_of_a_host_atom_Å": 0.9, "the_cell's_moment_μB": 0, "highest_filled_orbital": {"eV": -0.06, "percent_on_the_guest": 0}, "lowest_empty_orbital": {"eV": 1.24, "percent_on_the_guest": 2}}, "-1": {"no_atom_moved_in_this_functional": true, "nearest_atoms_Å": {"Se": [2.43, 2.58, 2.6, 2.98, 3.03]}, "guest_off_its_site_Å": 0.1, "largest_move_of_a_host_atom_Å": 0.19, "the_cell's_moment_μB": 0, "highest_filled_orbital": {"eV": 0.27, "percent_on_the_guest": 24}, "lowest_empty_orbital": {"eV": 1.37, "percent_on_the_guest": 0}}}}, "HSE06": {"moments_and_shares": "Hirshfeld's and Voronoi's, in our DFT code", "nearest_atoms_of_the_replaced_atom_Å": {"Se": [2.58, 2.79, 2.8, 2.97, 2.99]}, "by_charge": {"+1": {"nearest_atoms_Å": {"Se": [2.24, 2.31, 2.32, 2.33], "Sb": [3.5]}, "guest_off_its_site_Å": 1.01, "largest_move_of_a_host_atom_Å": 0.89, "the_cell's_moment_μB": 0, "highest_filled_orbital": {"eV": -0.07, "percent_on_the_guest": 0}, "lowest_empty_orbital": {"eV": 1.64, "percent_on_the_guest": 1}}, "-1": {"nearest_atoms_Å": {"Se": [2.41, 2.58, 2.6, 2.98, 3.04]}, "guest_off_its_site_Å": 0.1, "largest_move_of_a_host_atom_Å": 0.17, "the_cell's_moment_μB": 0, "highest_filled_orbital": {"eV": 0.25, "percent_on_the_guest": 25}, "lowest_empty_orbital": {"eV": 1.81, "percent_on_the_guest": 0}}}}, "DD-RSH-CAM": {"moments_and_shares": "Hirshfeld's and Voronoi's, in our DFT code", "nearest_atoms_of_the_replaced_atom_Å": {"Se": [2.58, 2.79, 2.8, 2.98, 3.0]}, "by_charge": {"+1": {"nearest_atoms_Å": {"Se": [2.25, 2.31, 2.32, 2.33], "Sb": [3.51]}, "guest_off_its_site_Å": 1.01, "largest_move_of_a_host_atom_Å": 0.89, "the_cell's_moment_μB": 0, "highest_filled_orbital": {"eV": -0.07, "percent_on_the_guest": 0}, "lowest_empty_orbital": {"eV": 1.57, "percent_on_the_guest": 1}}, "-1": {"nearest_atoms_Å": {"Se": [2.41, 2.58, 2.6, 2.98, 3.04]}, "guest_off_its_site_Å": 0.1, "largest_move_of_a_host_atom_Å": 0.17, "the_cell's_moment_μB": 0, "highest_filled_orbital": {"eV": 0.24, "percent_on_the_guest": 24}, "lowest_empty_orbital": {"eV": 1.73, "percent_on_the_guest": 0}}}}}, "structure": {"host": {"relaxed_in": "r²SCAN+rVV10", "relaxed_by": "our DFT code", "cell": {"a": 12.011, "b": 3.989, "c": 11.609}, "sites": [["Sb", "4c", 0.0304, 0.25, 0.171], ["Sb", "4c", 0.3552, 0.25, 0.9615], ["Se", "4c", 0.0531, 0.25, 0.6286], ["Se", "4c", 0.2104, 0.25, 0.3061], ["Se", "4c", 0.3721, 0.25, 0.5542]], "starting_structure": "a measured one from the Crystallography Open Database"}, "defect_in_r²SCAN+rVV10": {"supercell_vectors_Å": [[0.0, 0.0, -11.609], [0.0, -11.966, 0.0], [-12.011, 0.0, 0.0]], "the_16_nearest_atoms_from_the_guest_by_charge_Å": {"+1": [["Se", 2.12, 0.31, -0.71], ["Se", -1.14, 1.89, -0.71], ["Se", -1.25, -1.59, -1.15], ["Se", 0.29, -1.02, 2.09], ["Sb", 0.99, -1.72, -2.91], ["Sb", 2.9, -1.46, 1.51], ["Sb", 0.85, 2.3, -2.63], ["Sb", -0.62, -3.6, 0.65], ["Se", 0.61, 2.45, 2.78], ["Se", 1.83, -3.61, -0.31], ["Se", -0.31, 0.3, -4.04], ["Se", -3.31, -1.72, 1.78], ["Sb", 3.03, 2.51, 1.74], ["Se", -3.29, 2.28, 1.82], ["Sb", -0.46, 4.32, 0.94], ["Se", 1.83, 4.36, -0.29]], "-1": [["Se", 2.24, 0.02, -0.93], ["Se", -0.79, -1.84, -1.64], ["Se", -0.8, 1.86, -1.63], ["Se", 1.04, -1.94, 2.01], ["Se", 1.04, 2.0, 2.03], ["Se", -2.76, 1.99, 1.17], ["Se", -2.76, -2.04, 1.17], ["Sb", -0.06, -3.9, 0.1], ["Sb", -0.07, 3.92, 0.1], ["Sb", 3.38, -1.93, 0.92], ["Sb", 3.38, 1.99, 0.92], ["Sb", 1.28, 1.98, -3.27], ["Sb", 1.28, -2.01, -3.29], ["Se", -1.79, 0.01, 4.08], ["Sb", -3.95, -0.01, 2.5], ["Se", 0.14, -0.01, -4.67]]}}}, "notes": {"on all the methods": ["Charges from +1 to −1 were calculated, in a supercell of 60 atoms whose images lie 11.6 Å apart. There, at one mean-value k-point, away from Γ, VASP relaxed 79 defect structures with PBEsol, and then, with r²SCAN+rVV10, the best at each charge that the defect held. A relaxation stops, often at its first step in the second functional, once it is predicted to gain under 4 meV more in the first or 8 meV in the second (16 after its first step), and that gain is counted. One that runs out of steps may have up to 50 meV left. The size correction (after Kumagai and Oba) uses a static permittivity of 13 to 109 by axis. Of the structures in PBEsol, 20 began from random distortions on the reported site, at charges of +1, 0 and −1. Where PBEsol left other forms near the best there, the lowest few were relaxed in r²SCAN+rVV10 too. Last, four in PBEsol began from the best structure of a nearby charge. That stage found no clearly lower state that is counted. Each of two sites of Sb had its own search through the charges. The numbers here are for the site Sb2, on which the defect costs least in r²SCAN+rVV10, to within 0.05 eV, at a charge of +1.", "No sure result came of the search for a distortion that traps an electron at a charge of +1, so a lower state at a charge of 0 may have been missed.", "The levels on the other site are only for information, and are from r²SCAN+rVV10's energies in the first supercell, counted from HSE06's valence-band top. On Sb1 it costs 0.08 eV more in mid-gap, and has (+3/+1) at 0.49 eV; (+1/−1) at 0.92 eV.", "Only the nearest neighbours are listed, so longer bonds may be left out.", "An element's sites are numbered in the order in which the structure lists them.", "Every value leaves out spin–orbit coupling, which in r²SCAN+rVV10 narrows the host's gap by 0.09 eV (8%).", "The host was relaxed with its symmetry kept. On a coarser k-mesh that both codes took, VASP's gap with the supercell's PAW files differs from our DFT code's in HSE06 by −0.030 eV (−2.1%), and in DD-RSH-CAM by −0.054 eV (−4.0%). The conduction-band bottom is set by our DFT code's gap, so depths below it from VASP's cells would change by as much against VASP's own.", "DD-RSH-CAM's share of exact exchange comes from the electronic permittivity in r²SCAN, and wasn't made self-consistent. Fitted to the screening in the random-phase approximation on r²SCAN's bands, its inverse range is 1.19 Å⁻¹.", "The search can still miss a lower structure. In 91 settled defects of a random sample, twelve further random starting structures at each charge that they held lowered the least energy at some Fermi level by over 0.1 eV in 11, in r²SCAN's first supercell. The median of those falls was 0.4 eV (17% of the gap), and the largest 1.9 eV. Counting unstable charges too, 27 of 424 states fell by over 0.1 eV. This record's values include no such further random structures.", "To scale any error here, 0.1 eV is 7.1% of this crystal's gap in HSE06. The tests and other runs of ours that the methods' notes cite mostly used earlier builds of the programs."], "on r²SCAN+rVV10": ["Aligned by the mean electrostatic potential, HSE06's valence-band top lies 0.21 eV below r²SCAN+rVV10's, and its conduction-band bottom 0.12 eV above r²SCAN+rVV10's, whose gap is 1.09 eV with the supercell's settings. Unless it is said below, a deep level stays put while those edges move, so its depth changes by that edge's shift.", "With r²SCAN+rVV10, VASP also relaxed the states that are stable or nearly so in a larger supercell, of 120 atoms whose images lie 16.7 Å apart, and corrected them likewise. That changed their energies by −0.02 eV at +1, −0.05 eV at 0 and −0.02 eV at −1. In that cell they and the perfect crystal were last relaxed with four k-points in place of one, which by itself changed their energies by up to 0.01 eV. The results include those changes, while the structures and the relaxation that follows a capture are the first cell's. Any other charge takes the change of the nearest one that was repeated. Counting from the valence-band top, the first cell alone gave (+1/−1) at 0.98 eV.", "The level (+1/−1) takes more than one electron at once (negative U), and there the charge 0 lies 0.16 eV higher.", "At a charge of −1, it has 5 Se at 2.43 to 3.03 Å, where Sb had 5 Se at 2.60 to 2.99 Å. At a charge of +1, it has 4 Se at 2.26 to 2.35 Å, where Sb had 5 Se at 2.60 to 2.99 Å (of which 1 Se is now 3.76 Å away), and lies 1.0 Å off the site, and one Se atom has moved 0.9 Å towards the defect's site.", "At a charge of −1 the defect can capture a hole from the valence-band top, which frees 0.83 eV. The atoms then move, by 5.8 amu^½ Å in mass-weighted distance, and give 0.45 eV to phonons, so the emission peaks at 0.38 eV. Of that relaxation, 0.09 eV is the correction for the cell's size, mostly for the ions' polarisation beyond it. The motion and its forces are only those within the cell. By the forces that set off that motion, the phonons' mean energy is 21 meV, and so the Huang–Rhys factor is 22. That makes the band 0.23 eV wide at half its height in the cold, and 0.37 eV at 300 K. The two states' parabolas cross 0.08 eV up, which is the classical barrier to capture without light. Any error in HSE06's gap passes into these energies. This capture is at the level (0/−1), 0.83 eV above the valence-band top and 0.59 eV below the conduction-band bottom. That isn't among the levels above, since the state at a charge of 0 misses being stable by 0.16 eV where it comes nearest. In that state, with one unpaired electron and 36% of the atoms' spin on one Si, it has 5 Se at 2.32 to 2.73 Å, where Sb had 5 Se at 2.60 to 2.99 Å, and lies 0.5 Å off the site. Stiff modes rule the phonons' mean energy, so the Huang–Rhys factor is a lower bound. In our tests of an earlier version of this method in GaN, emission peaks were 0.15 to 0.9 eV too low, or 4 to 26% of its gap.", "The chemical potentials rest on energies at 0 K in r²SCAN+rVV10, by our DFT code, of the elements, the host and any competing phases, each relaxed within its symmetry and searched for lower magnetic states in small cells. Those phases were picked from lists of known and predicted crystals by earlier calculations and learned potentials' estimates, so one may have been missed. Unmeasured cells that seem to be only the host with a little of the guest weren't counted."], "on HSE06": ["Our DFT code then relaxed the perfect cell and three of the defect's structures in HSE06, on the same lattice but without dispersion forces. The perfect cell's atoms moved by up to 0.03 Å, which gained 0.14 eV, and the defect's structures were given the same moves beforehand. The valence-band top and the gap of 1.44 eV are HSE06's by our DFT code for the crystal's own cell, whose atoms were relaxed likewise, but on a k-mesh and with its symmetry kept. That widened the gap by 0.03 eV.", "At each structure's end our DFT code searched for a lower electronic state, with the net spin free. The atoms were held in that search, so it can miss a state that is lower only once they have moved. For the states that count it found none more than 0.03 eV lower.", "With r²SCAN+rVV10, VASP also relaxed the states that are stable or nearly so in a larger supercell, of 120 atoms whose images lie 16.7 Å apart, and corrected them likewise. That changed their energies by −0.02 eV at +1, −0.05 eV at 0 and −0.02 eV at −1. In that cell they and the perfect crystal were last relaxed with four k-points in place of one, which by itself changed their energies by up to 0.01 eV. HSE06 wasn't run in that cell, and its energies at those charges are given the same changes. Any other charge takes the change of the nearest one that was repeated.", "As the Fermi level rises through the gap, the defect's charge goes from +1 to −1. (+1/−1) lies 1.06 eV above the valence-band top and 0.39 eV below the conduction-band bottom. It takes more than one electron at once (negative U), and there the charge 0 lies 0.24 eV higher.", "Counting from the valence-band top, the study from r²SCAN+rVV10's energies, in HSE06's gap of 1.41 eV on r²SCAN's structure, has (+1/−1) at 0.98 eV.", "At a charge of −1, it has 5 Se at 2.41 to 3.04 Å, where Sb had 5 Se at 2.57 to 2.98 Å. At a charge of +1, it has 4 Se at 2.24 to 2.33 Å, where Sb had 5 Se at 2.57 to 2.98 Å (of which 1 Se is now 3.75 Å away), and lies 1.0 Å off the site, and one Se atom has moved 0.9 Å towards the defect's site.", "The defect's own relaxation in HSE06 gained 0.03 eV at +1, 0.01 eV at 0 and 0.01 eV at −1.", "The following capture's numbers are only for information, and aren't settled, since one of its two states isn't counted as stable. At a charge of −1 the defect can capture a hole from the valence-band top, which frees 0.82 eV. The atoms then move, by 6.0 amu^½ Å in mass-weighted distance, and give 0.52 eV to phonons, so the emission peaks at 0.30 eV. Of that relaxation, 0.10 eV is the correction for the cell's size, mostly for the ions' polarisation beyond it. The motion and its forces are only those within the cell. By the forces that set off that motion, the phonons' mean energy is 21 meV, and so the Huang–Rhys factor is 25. That makes the band 0.25 eV wide at half its height in the cold, and 0.40 eV at 300 K. The two states' parabolas cross 0.04 eV up, which is the classical barrier to capture without light. Any error in HSE06's gap passes into these energies. This capture is at the level (0/−1), 0.82 eV above the valence-band top and 0.63 eV below the conduction-band bottom. That isn't among the levels above, since the state at a charge of 0 misses being stable by 0.24 eV where it comes nearest. In that state, with one unpaired electron and 32% of the atoms' spin on one Si, it has 5 Se at 2.30 to 2.72 Å, where Sb had 5 Se at 2.57 to 2.98 Å, and lies 0.5 Å off the site."], "on DD-RSH-CAM": ["Our DFT code then relaxed the perfect cell and three of the defect's structures in DD-RSH-CAM, on the same lattice but without dispersion forces. The perfect cell's atoms moved by up to 0.03 Å, which gained 0.07 eV, and the defect's structures were given the same moves beforehand. The valence-band top and the gap of 1.37 eV are DD-RSH-CAM's by our DFT code for the crystal's own cell, whose atoms were relaxed likewise, but on a k-mesh and with its symmetry kept. That widened the gap by 0.02 eV. DD-RSH-CAM's share of exact exchange falls from 100% at short range to 7% at long range, which is the inverse of the crystal's electronic permittivity, and is half way between at 0.4 Å.", "At each structure's end our DFT code searched for a lower electronic state, with the net spin free. The atoms were held in that search, so it can miss a state that is lower only once they have moved. For the states that count it found none more than 0.03 eV lower.", "With r²SCAN+rVV10, VASP also relaxed the states that are stable or nearly so in a larger supercell, of 120 atoms whose images lie 16.7 Å apart, and corrected them likewise. That changed their energies by −0.02 eV at +1, −0.05 eV at 0 and −0.02 eV at −1. In that cell they and the perfect crystal were last relaxed with four k-points in place of one, which by itself changed their energies by up to 0.01 eV. DD-RSH-CAM wasn't run in that cell, and its energies at those charges are given the same changes. Any other charge takes the change of the nearest one that was repeated.", "As the Fermi level rises through the gap, the defect's charge goes from +1 to −1. (+1/−1) lies 0.99 eV above the valence-band top and 0.38 eV below the conduction-band bottom. It takes more than one electron at once (negative U), and there the charge 0 lies 0.23 eV higher.", "Counting from the valence-band top, the study from r²SCAN+rVV10's energies, in HSE06's gap of 1.4 eV, has (+1/−1) at 0.98 eV. That puts (+1/−1) 0.43 eV below HSE06's conduction-band bottom.", "At a charge of −1, it has 5 Se at 2.41 to 3.04 Å, where Sb had 5 Se at 2.57 to 2.98 Å. At a charge of +1, it has 4 Se at 2.25 to 2.33 Å, where Sb had 5 Se at 2.57 to 2.98 Å (of which 1 Se is now 3.75 Å away), and lies 1.0 Å off the site, and one Se atom has moved 0.9 Å towards the defect's site.", "The defect's own relaxation in DD-RSH-CAM gained 0.03 eV at +1, 0.01 eV at 0 and 0.01 eV at −1.", "The following capture's numbers are only for information, and aren't settled, since one of its two states isn't counted as stable. At a charge of −1 the defect can capture a hole from the valence-band top, which frees 0.76 eV. The atoms then move, by 6.0 amu^½ Å in mass-weighted distance, and give 0.49 eV to phonons, so the emission peaks at 0.27 eV. Of that relaxation, 0.09 eV is the correction for the cell's size, mostly for the ions' polarisation beyond it. The motion and its forces are only those within the cell. By the forces that set off that motion, the phonons' mean energy is 20 meV, and so the Huang–Rhys factor is 25. That makes the band 0.23 eV wide at half its height in the cold, and 0.38 eV at 300 K. The two states' parabolas cross 0.04 eV up, which is the classical barrier to capture without light. Any error in DD-RSH-CAM's gap passes into these energies. This capture is at the level (0/−1), 0.76 eV above the valence-band top and 0.61 eV below the conduction-band bottom. That isn't among the levels above, since the state at a charge of 0 misses being stable by 0.23 eV where it comes nearest. In that state, with one unpaired electron and 31% of the atoms' spin on one Si, it has 5 Se at 2.31 to 2.72 Å, where Sb had 5 Se at 2.57 to 2.98 Å, and lies 0.5 Å off the site."]}, "run_times": ["HSE06 single point, with a search for lower states, in our DFT code, 2 runs (60 atoms): 223 to 512 s each on 8 vCPUs (AMD EPYC).", "HSE06 relaxation, with a search for lower states, in our DFT code, 4 runs (60 atoms): 258 to 677 s each on 8 vCPUs (AMD EPYC, Intel Xeon).", "HSE06 band edges of the host in our DFT code (20 atoms): 21 s on 16 vCPUs (AMD EPYC).", "HSE06 relaxation of the host's own cell in our DFT code (20 atoms): 90 s on 8 vCPUs (AMD EPYC).", "HSE06 band edges of the host in our DFT code (20 atoms): 42 s on 8 vCPUs (Intel Xeon).", "DD-RSH-CAM single point, with a search for lower states, in our DFT code, 2 runs (60 atoms): 271 to 838 s each on 8 vCPUs (AMD EPYC, Intel Xeon).", "DD-RSH-CAM relaxation, with a search for lower states, in our DFT code, 4 runs (60 atoms): 269 to 1,170 s each on 8 vCPUs (AMD EPYC, Intel Xeon).", "DD-RSH-CAM band edges of the host in our DFT code (20 atoms): 33 s on 16 vCPUs (AMD EPYC).", "DD-RSH-CAM relaxation of the host's own cell in our DFT code (20 atoms): 147 s on 8 vCPUs (AMD EPYC).", "DD-RSH-CAM band edges of the host in our DFT code (20 atoms): 92 s on 8 vCPUs (AMD EPYC).", "HSE06 single point of a reference in our DFT code, 2 runs (2 atoms): 7 to 18 s each on 8 vCPUs (AMD EPYC).", "r²SCAN+rVV10 single point, with a search for lower states, in our DFT code, 3 runs (60 atoms): 104 to 216 s each on 8 vCPUs (Intel Xeon).", "r²SCAN+rVV10 single point of a reference in our DFT code, 2 runs (2 atoms): 3 to 10 s each on 8 vCPUs (AMD EPYC)."]}